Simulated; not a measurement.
{"formula": "K2NdP5O15", "space_group": "Cc", "property": "electronic permittivity and Born charges", "method": {"name": "HSE06 perturbation theory, with the ions held, on the structure from r²SCAN", "program": "our DFT code", "known_error": "In our tests of HSE06 on 19 crystals without moments, the electronic permittivity was typically 2% from the measured one, and at worst 35% too low, but no tested crystal had 4f in the core."}, "notes": ["The indices and the reflectance, at normal incidence, hold well below the gap and above the vibrations, and the polarisability is by Clausius and Mossotti's relation. A single permittivity is a mean over directions, and the single index and the reflectance follow from the mean electronic permittivity. The principal indices are listed lowest first, and the birefringence is their spread.", "Tensors have x along a and y in the plane of a and b, and a Born tensor is that of the atom at its site's listed position, with a row for each direction of the field. An element's sites are numbered in the structure's order.", "The structure's stability wasn't tested in HSE06.", "The remaining notes are on the crystal's structure and ground state.", "Nd is calculated as trivalent, with its 4f electrons held in the core, so their moment and levels are left out. Its PAW file is pslibrary's, regenerated with an added f projector that was set by agreement with VASP.", "The gap in r²SCAN is usually too narrow, but the 4f levels that are left out, above all Pr's and Tb's, can really lie inside a wide gap, and make the real one narrower still."], "structure": {"cell": {"a": 8.426, "b": 11.569, "c": 13.31, "beta": 90.7}, "sites": [["K", "4a", 0, 0.1167, 0], ["K", "4a", 0.1748, 0.1946, 0.3039], ["Nd", "4a", 0.1808, 0.4062, 0.8073], ["P", "4a", 0.0149, 0.1056, 0.7319], ["P", "4a", 0.1051, 0.391, 0.5283], ["P", "4a", 0.3604, 0.1269, 0.7154], ["P", "4a", 0.3673, 0.0764, 0.4989], ["P", "4a", 0.3738, 0.3035, 0.0487], ["O", "4a", 0.0168, 0.2276, 0.7676], ["O", "4a", 0.0333, 0.2645, 0.5205], ["O", "4a", 0.1801, 0.4154, 0.4295], ["O", "4a", 0.1942, 0.0584, 0.7239], ["O", "4a", 0.2052, 0.401, 0.6212], ["O", "4a", 0.2042, 0.0495, 0.465], ["O", "4a", 0.2585, 0.2329, 0.1048], ["O", "4a", 0.3239, 0.3648, 0.9557], ["O", "4a", 0.3567, 0.2398, 0.769], ["O", "4a", 0.3679, 0.1571, 0.5982], ["O", "4a", 0.4283, 0.484, 0.2902], ["O", "4a", 0.4467, 0.0372, 0.0424], ["O", "4a", 0.4516, 0.4031, 0.1192], ["O", "4a", 0.474, 0.1368, 0.4271], ["O", "4a", 0.4855, 0.0427, 0.745]], "relaxed_in": "r²SCAN", "starting_structure": "a calculated one from the Materials Project"}, "values": {"electronic_permittivity": 2.43, "refractive_index": 1.56, "principal_refractive_indices": [1.55, 1.558, 1.569], "birefringence": 0.019, "reflectance_below_the_gap": 0.048, "electronic_polarisability_Å3_per_formula_unit": 25.0, "electronic_permittivity_tensor": [[2.43, 0, 0.01], [0, 2.4, 0], [0.01, 0, 2.46]], "born_charges_e": [{"site": "K1", "mean": 1.24, "tensor": [[1.33, -0.05, 0], [0, 1.31, 0], [-0.02, 0, 1.07]]}, {"site": "K2", "mean": 1.24, "tensor": [[1.23, -0.07, -0.04], [-0.04, 1.2, -0.05], [-0.01, -0.04, 1.28]]}, {"site": "Nd", "mean": 4.24, "tensor": [[4.03, -0.21, 0.23], [-0.2, 4.11, 0], [-0.05, 0.17, 4.59]]}, {"site": "P1", "mean": 3.55, "tensor": [[3.79, 0.22, 0.01], [0.17, 3.36, -0.57], [-0.01, -0.02, 3.5]]}, {"site": "P2", "mean": 3.52, "tensor": [[3.43, 0.35, -0.06], [-0.16, 3.74, -0.11], [0.2, -0.28, 3.38]]}, {"site": "P3", "mean": 3.56, "tensor": [[3.73, -0.12, -0.15], [-0.53, 3.24, 0.48], [0.17, -0.15, 3.7]]}, {"site": "P4", "mean": 3.44, "tensor": [[3.38, -0.39, -0.15], [-0.23, 3.21, -0.22], [-0.14, 0.19, 3.74]]}, {"site": "P5", "mean": 3.51, "tensor": [[3.51, -0.06, 0.39], [-0.62, 3.41, -0.06], [0.42, 0.12, 3.61]]}, {"site": "O1", "mean": -1.54, "tensor": [[-1.22, -0.24, -0.05], [-0.26, -2.15, -0.29], [-0.06, -0.45, -1.25]]}, {"site": "O2", "mean": -1.76, "tensor": [[-1.91, -0.96, 0.18], [-1.26, -2.39, 0.15], [0.16, 0.16, -0.97]]}, {"site": "O3", "mean": -1.56, "tensor": [[-1.29, -0.14, 0.41], [-0.05, -1.38, 0.38], [0.27, 0.39, -2.0]]}, {"site": "O4", "mean": -1.73, "tensor": [[-3.1, -0.15, 0.2], [0.02, -1.16, 0], [0.19, 0.04, -0.93]]}, {"site": "O5", "mean": -1.6, "tensor": [[-1.32, -0.07, -0.44], [-0.02, -1.11, 0.01], [-0.36, -0.03, -2.37]]}, {"site": "O6", "mean": -1.36, "tensor": [[-1.74, -0.18, -0.15], [-0.09, -1.11, 0.02], [-0.22, -0.05, -1.24]]}, {"site": "O7", "mean": -1.33, "tensor": [[-1.46, -0.3, 0.21], [-0.16, -1.22, 0.18], [0.15, 0.15, -1.32]]}, {"site": "O8", "mean": -1.72, "tensor": [[-1.38, 0.33, -0.8], [0.35, -1.34, 0.66], [-0.61, 0.56, -2.43]]}, {"site": "O9", "mean": -1.59, "tensor": [[-1.34, 0.31, 0.06], [0.36, -2.15, -0.56], [0.05, -0.56, -1.29]]}, {"site": "O10", "mean": -1.74, "tensor": [[-0.98, 0.11, 0.36], [0.09, -1.18, -0.47], [0.05, -0.36, -3.07]]}, {"site": "O11", "mean": -1.68, "tensor": [[-1.88, 0.78, 0.33], [0.74, -1.81, -0.47], [0.41, -0.46, -1.36]]}, {"site": "O12", "mean": -1.69, "tensor": [[-1.86, -1.01, -0.09], [-1.22, -2.19, -0.31], [-0.1, -0.24, -1.02]]}, {"site": "O13", "mean": -1.73, "tensor": [[-1.28, -0.27, -0.74], [-0.29, -1.43, -0.58], [-0.76, -0.51, -2.47]]}, {"site": "O14", "mean": -1.61, "tensor": [[-1.76, -0.14, 0.65], [-0.21, -1.23, 0.26], [0.79, 0.25, -1.85]]}, {"site": "O15", "mean": -1.65, "tensor": [[-1.9, 0.91, -0.35], [0.86, -1.75, 0.26], [-0.48, 0.43, -1.31]]}]}, "ground_state": {"method": "r²SCAN", "program": "our DFT code", "energy_above_hull_meV_per_atom": 5, "magnetic_order_without_4f_moments": "none"}, "run_times": {"this_property": ["Our DFT code, HSE06 single point (46 atoms, 4 k-points): 1.9 min on 16 vCPUs (Intel Xeon).", "Our DFT code, HSE06 DFPT permittivity and Born charges with their ground state (46 atoms, 4 k-points): 23 min on 16 vCPUs (Intel Xeon).", "Together these used 6.6 vCPU-hours."]}}